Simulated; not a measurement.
{"formula": "KPuSn2F8", "space_group": "P-1", "property": "band gap", "method": {"name": "HSE06, without phonons or spin–orbit coupling", "program": "dft", "known_error": "We have no test on such magnets, and in our tests on four magnetic dioxides of actinides HSE06 missed the measured gap by 0.3 eV on average."}, "notes": ["The least direct gap is taken within one spin.", "Spin–orbit coupling, which is left out, splits a partly filled f shell, and may change this gap markedly.", "Coordinates of k are in the reciprocal axes of the conventional cell.", "The remaining notes are on the crystal's structure and ground state.", "A partly filled 5f shell has several states in r²SCAN, and a calculation can end in one that is up to 0.1 eV per atom above the lowest, with another gap and another ranking of the magnetic orders.", "r²SCAN puts the filled 5f levels of plutonium too high and the empty ones too low, so the real gap may be much wider than r²SCAN's, as it was by 1.5 to 2 eV in our tests of three dioxides.", "r²SCAN can choose the wrong magnetic order, or give one to a crystal that really has none."], "caution": "The crystal's structure or ground state is in some doubt; see the notes after the results.", "values": {"band_gap_eV": 3.64, "gap_type": "indirect, but nearly direct", "valence_top_at": "zone-boundary point k = (0.5, −0.5, 0)", "conduction_bottom_at": "Γ", "least_direct_gap_eV": 3.65, "least_direct_gap_at": "Γ", "band_gap_with_spin_orbit_eV": null}, "structure": {"cell": {"a": 4.252, "b": 6.186, "c": 8.233, "alpha": 85.93, "beta": 89.59, "gamma": 90.14}, "sites": [["K", "1a", 0, 0, 0], ["Pu", "1b", 0, 0, 0.5], ["Sn", "2i", 0.4958, 0.4625, 0.2464], ["F", "2i", 0.0049, 0.3017, 0.2765], ["F", "2i", 0.0051, 0.7982, 0.2887], ["F", "2i", 0.4971, 0.7329, 0.9452], ["F", "2i", 0.4984, 0.8178, 0.5718]], "relaxed_in": "r²SCAN", "starting_structure": "a calculated one from the Alexandria database"}, "ground_state": {"method": "r²SCAN", "program": "dft", "energy_above_hull_meV_per_atom": 73, "band_gap_eV": 1.24, "band_gap_with_spin_orbit_eV": 0.98, "magnetic_order": "ferromagnetic", "kind_of_order_is_decided_in_this_method": false}, "notes_on_the_results": {"notes": ["Both edges belong to the majority spin.", "HSE06 with spin–orbit coupling isn't set up here for magnets. The change that the coupling makes in r²SCAN would leave a gap of 3.37 eV, but what it does to this partly filled shell there needn't hold in HSE06.", "The remaining notes are on the crystal's structure and ground state.", "The crystal's relaxation moved far from the starting structure.", "The crystal's structure is within 0.1 Å of space group P2/m.", "The ground state's moments on plutonium are the spins alone, without the orbital moments that spin–orbit coupling brings. The real moments on plutonium, and their order, may be quite different, or they may vanish.", "The magnetic order is undecided, since the lowest states are too close to rank with confidence.", "The gap depends on the order: in r²SCAN and on the same k-points, another state, with opposed spins and no net moment, has a gap that is 0.07 eV wider."]}, "run_times": {"this_property": ["HSE06 single point with band energies, 2 runs (12 atoms, 36 k-points, bands at 4 k-points, spin-polarised): 2.4 to 6.2 min each on 16 vCPUs.", "PBEsol+U single point, 2 runs (12 atoms, 12 k-points, spin-polarised): 20 to 24 s each on 4 vCPUs (Intel Xeon).", "PBEsol+U search for the lowest filling of the orbitals (12 atoms, 12 k-points, spin-polarised, light settings): 46 s on 4 vCPUs (Intel Xeon).", "Together these used 2.4 vCPU-hours."]}}